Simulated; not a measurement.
{"formula": "KZr2Te6", "space_group": "Amm2", "property": "electric field gradients and quadrupole couplings", "method": {"name": "r²SCAN+rVV10", "program": "dft", "known_error": "In our tests on 74 crystals, 83 quadrupole couplings of various elements lay typically 10% from the measured ones, and within 25% four times in five, though small ones can be far off."}, "notes": ["The gradients are for atoms at rest. Vzz is the tensor's principal value of largest size. A coupling is the size of eQVzz/h, for the isotope's tabulated quadrupole moment Q (Stone, IAEA, INDC(NDS)-0833, 2021). A site's number counts its element's sites in the structure's order.", "Spin–orbit coupling is left out, which can move the gradients at and beside Te. In our tests it moved some heavy elements' by next to nothing, and Bi's in Bi₂Se₃ by over half."], "structure": {"cell": {"a": 5.968, "b": 4.029, "c": 23.435}, "sites": [["K", "2a", 0, 0, 0], ["Zr", "2a", 0, 0, 0.1806], ["Zr", "2b", 0.5, 0, 0.8228], ["Te", "2a", 0, 0, 0.7725], ["Te", "2b", 0.5, 0, 0.2309], ["Te", "4c", 0.2474, 0, 0.6093], ["Te", "4c", 0.2558, 0, 0.3939]], "relaxed_in": "r²SCAN+rVV10", "starting_structure": "a calculated one, made by putting other elements into a structure from the Materials Project or the Crystallography Open Database and relaxing it with the learned potential PET-OMat"}, "values": {"sites": {"K": {"Vzz_1e21_V_per_m2": -0.8, "asymmetry": 0.31, "Vzz_axis": "along c", "isotope": "39K", "quadrupole_coupling_size_MHz": 1.16, "highest_NQR_line_MHz": 0.591}, "Zr1": {"Vzz_1e21_V_per_m2": 2.52, "asymmetry": 0.33, "isotope": "91Zr", "quadrupole_coupling_size_MHz": 10.7, "highest_NQR_line_MHz": 3.15}, "Zr2": {"Vzz_1e21_V_per_m2": 2.29, "asymmetry": 0.32, "isotope": "91Zr", "quadrupole_coupling_size_MHz": 9.74, "highest_NQR_line_MHz": 2.86}, "Te1": {"Vzz_1e21_V_per_m2": 9.73, "asymmetry": 0.24}, "Te2": {"Vzz_1e21_V_per_m2": 8.54, "asymmetry": 0.32}, "Te3": {"Vzz_1e21_V_per_m2": 45.9, "asymmetry": 0.15}, "Te4": {"Vzz_1e21_V_per_m2": 46.9, "asymmetry": 0.12}}}, "ground_state": {"method": "r²SCAN+rVV10", "program": "dft", "energy_above_hull_meV_per_atom": 0, "magnetic_order": "none"}, "notes_on_the_results": {"notes": ["At Zr1, Zr2, Te1, Te2, Te3 and Te4, a coarser mesh of k-points may change the gradient by up to a quarter, or by 0.04 × 10²¹ V/m² where it is small."]}, "run_times": {"this_property": ["r²SCAN+rVV10 single point with electric field gradients, 2 runs (9 atoms): 47 s (972 k-points) and 73 s (1,440 k-points) on 16 vCPUs (Intel Xeon)."]}}